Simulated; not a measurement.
{"formula": "TbPO4", "space_group": "I4_1/amd", "property": "point defect", "of": {"defect": "Tb vacancy"}, "method": {"name": "HSE06 supercell at one k-point, with the atoms held where r²SCAN left them after a search in PBEsol, and corrected for its size", "program": "VASP 6.6.1, with our DFT code for the band gap and the permittivities, and pydefect 0.10.1 for the correction", "known_error": "This sort of defect wasn't checked systematically, but donors' levels deeper than 0.1 eV were 0.3 eV from measured ones on average, and anion vacancies' 0.5 eV; it binds localised holes less deeply than our study in r²SCAN, by up to 2 eV in the widest gaps."}, "notes": ["Charges from +3 to −3 were calculated, in a supercell of 72 atoms whose images lie 9.8 Å apart. There, at one mean-value k-point, away from Γ, VASP relaxed 55 defect structures with PBEsol, and then, with r²SCAN, the best at each charge that the defect held. A relaxation stops, often at its first step in the second functional, once it is predicted to gain under 4 meV more in the first or 8 meV in the second, and that gain is counted. One that runs out of steps may have up to 50 meV left. The size correction (after Kumagai and Oba) uses a static permittivity of 8.1 to 9.1 by axis.", "Only the nearest neighbours are listed, so longer bonds may be left out.", "The remaining notes are on the crystal's structure and ground state.", "Tb is calculated as trivalent, with its 4f electrons held in the core, so their moment and levels are left out. Its PAW file is pslibrary's, regenerated with an added f projector that was set by agreement with VASP.", "Tb's filled 4f level can really lie above the anions' bands, and narrow the gap greatly.", "The gap in r²SCAN is usually too narrow, unless a real 4f level lies inside it."], "caution": "Some of these results are doubtful; see the notes after them.", "values": {"host_band_gap_eV": 7.88, "stable_charges": null, "transition_levels": [{"charges": "+1/-2", "above_valence_band_eV": null, "below_conduction_band_eV": null}, {"charges": "-2/-3", "above_valence_band_eV": 1.74, "below_conduction_band_eV": 6.14}]}, "structure": {"origin_choice": 2, "cell": {"a": 6.925, "c": 6.044}, "sites": [["Tb", "4a", 0, 0.75, 0.125], ["P", "4b", 0, 0.25, 0.375], ["O", "16h", 0, 0.0757, 0.2164]], "relaxed_in": "r²SCAN", "starting_structure": "a measured one from the Crystallography Open Database"}, "ground_state": {"method": "r²SCAN", "program": "our DFT code", "energy_above_hull_meV_per_atom": 0, "magnetic_order_without_4f_moments": "none"}, "notes_on_the_results": {"notes": ["VASP then ran HSE06 on three of the defect's structures and on the perfect cell, with the atoms held. Those are the states that were stable in r²SCAN or might become so, and the hybrid hasn't tested any other charge. The valence-band top is the perfect cell's highest level, moved by r²SCAN's step from its k-point to the true top, and the gap of 7.9 eV is HSE06's by our DFT code. The 4f electrons of Tb are held in the core, so any band edge, level or trapping that they would bring is left out.", "As the Fermi level rises through the gap, the defect's charge seems to go from +1 to −2, then −3. (+1/−2) isn't settled: at a charge of 0, a further hole may well be held like the one before it, but this method can't show by how much. The charge of +1 may not be stable at all, since the state at a charge of −1 may lie lower. (−2/−3) lies 1.74 eV above the valence-band top and 6.14 eV below the conduction-band bottom.", "Counting from the valence-band top, the study from r²SCAN's energies, in the same gap, has (+1/−2) unsettled at 0.89 eV; (−2/−3) at 2.57 eV. That study's energy at a charge of −2 isn't plain r²SCAN's, whose self-interaction tends to spread a carrier. The trapped hole's energy is taken from its orbital, as calculated in the same structure without that carrier. Not all of that study's levels are settled.", "At a charge of −3, its 8 nearest O (at first 2.32 to 2.39 Å away) move about 0.1 Å outwards. At a charge of −2, with one unpaired electron and 60% of the atoms' spin on one O, its 8 nearest O (at first 2.32 to 2.39 Å away) move about 0.1 Å outwards. At a charge of +1, one O atom nearby moves 2.2 Å, into the empty site, and then has 2 O at 1.36 to 1.64 Å.", "At a charge of +1, HSE06 leaves a force of 1.2 eV/Å, net of any in the perfect cell, on an atom, so that state might gain up to some tenths of an eV by relaxing. With self-interaction taken out, the study in r²SCAN traps a hole 2.57 eV from the valence-band top, at a charge of −2. Methods can differ by half an eV or more on such a carrier, even on one structure.", "At a charge of +1 and −1 at least one starting structure didn't settle, or rearranged the whole cell, and is left out. At a charge of −1 or above, the vacancy's holes can bond the anions around it in many ways. So further starting structures brought those anions together, or moved one towards the empty site. The most promising new structures, if any, were also relaxed in r²SCAN, and count where it finds them clearly lower. A still lower one isn't ruled out. A real Tb ion may take a hole itself, and turn tetravalent, so a state or level that has holes on other atoms may not be real.", "These further numbers aren't settled. By HSE06's own states, at +1, −2 and −3, (+1/−2) lies 1.24 eV above the valence-band top.", "HSE06 often makes so wide a gap too narrow, by a few tenths of an eV or, in the widest, by over 2 eV, so levels may lie further from one edge or both than is given, and one just inside the true gap may be missed.", "The remaining notes are on the crystal's structure and ground state.", "Only estimates put some other structures of this formula higher, so one may still be lower. They rest partly on a stored DFT result in VASP's r²SCAN, shifted by a fit to the scale of our DFT code's r²SCAN, and partly on a structure that a learned potential relaxed, and DFT didn't."]}, "run_times": {"this_property": ["Our DFT code, r²SCAN single point (12 atoms, 4×4×4 k-mesh): 8 s on 4 vCPUs (Intel Xeon).", "Our DFT code, HSE06 single point with band energies (12 atoms, 32 k-points, bands at 2 k-points): 18 s on 16 vCPUs (Intel Xeon).", "Our DFT code, r²SCAN single point with band energies (12 atoms, 5×5×5 k-mesh, bands at 4 k-points): 9 s on 4 vCPUs (Intel Xeon).", "Our DFT code, r²SCAN DFPT Γ-point phonons, permittivity and Born charges with their ground state (12 atoms, 4×4×4 k-mesh): 43 s on 16 vCPUs (AMD EPYC).", "pydefect, finite-size charge corrections, 72 runs: 2 to 3 s each on 4 vCPUs, summing to 2.8 min.", "Its runs, timed or not, include those on the perfect crystal, and the semilocal search for the defect's structures."]}}